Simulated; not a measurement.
{"formula": "C12H12MnN10O2", "space_group": "P2_1/c", "property": "relaxed structure and formation energy", "method": {"name": "r²SCAN+rVV10", "program": "dft", "known_error": "On molecular and organic crystals with hydrogen in our tests, none with a Hubbard U, it put 14 formation energies 0.1 eV per atom below their measured enthalpies, and made volumes 5% too small, on average. Its competing phases and elements may have used any of our builds. Put on one zero, their energies agreed within 0.13 meV per atom in nine of ten, but about one magnetic run in fifty ended in another state."}, "notes": ["The hull is built from a list of measured and predicted phases of these elements, in the same method. Most of those were relaxed by a learned potential and then loosely by DFT, which in a few left the potential's cell as it was.", "In our tests the cohesive energies of 22 transition metals missed by 0.4 eV per atom on average, and a compound carries its elements' errors in proportion.", "The formation energy leaves out zero-point energy, which matters with so much hydrogen.", "The cohesive energy is relative to free atoms, and not to free molecules.", "An organic compound can lie far above the hull and still keep, since its bonds change only over high barriers.", "The groups are judged by their atoms' distances, and leave out bonds to metals.", "A label such as C1 counts that element's sites, in the structure's order.", "The formation energy is relative to antiferromagnetic δ-Mn (lower in r²SCAN+rVV10 than its usual form), graphite, O₂ molecules, N₂ molecules and H₂ molecules.", "Our list of phases has no other structure of this formula, so none was compared.", "Without a U, the gap in r²SCAN+rVV10 of a compound with moments on an open d shell can be several times too narrow.", "r²SCAN+rVV10 can choose the wrong magnetic order, or give one to a crystal that really has none."], "caution": "Some of these results are doubtful; see the notes after them.", "structure": {"cell": {"a": 7.888, "b": 12.92, "c": 7.299, "beta": 99.93}, "sites": [["Mn", "2a", 0, 0, 0], ["C", "4e", 0.0704, 0.2245, 0.9512], ["C", "4e", 0.2168, 0.1773, 0.8858], ["C", "4e", 0.3377, 0.023, 0.8145], ["C", "4e", 0.3476, 0.2343, 0.8282], ["C", "4e", 0.4709, 0.0741, 0.7507], ["C", "4e", 0.477, 0.1816, 0.7601], ["O", "4e", 0.1489, 0.0112, 0.284], ["N", "4e", 0.0358, 0.1752, 0.4627], ["N", "4e", 0.0534, 0.6674, 0.4928], ["N", "4e", 0.113, 0.6716, 0.9731], ["N", "4e", 0.1665, 0.7346, 0.4457], ["N", "4e", 0.214, 0.0731, 0.882], ["H", "4e", 0.1097, 0.0681, 0.3585], ["H", "4e", 0.1469, 0.5527, 0.858], ["H", "4e", 0.3285, 0.5609, 0.3131], ["H", "4e", 0.3456, 0.1819, 0.3354], ["H", "4e", 0.419, 0.7234, 0.7864], ["H", "4e", 0.4297, 0.5303, 0.8003]], "relaxed_in": "r²SCAN+rVV10", "before_relaxation": {"source": "a measured one from the Crystallography Open Database", "space_group": "P2_1/c", "cell": {"a": 8.064, "b": 13.069, "c": 7.377, "beta": 97.56}, "sites": [["Mn", "2a", 0, 0, 0], ["C", "4e", 0.0746, 0.2223, 0.9513], ["C", "4e", 0.2204, 0.175, 0.8842], ["C", "4e", 0.3397, 0.0222, 0.8132], ["C", "4e", 0.3502, 0.2303, 0.8272], ["C", "4e", 0.4734, 0.0723, 0.7528], ["C", "4e", 0.4791, 0.1781, 0.7623], ["O", "4e", 0.1408, 0.01, 0.2772], ["N", "4e", 0.0429, 0.1782, 0.4626], ["N", "4e", 0.0471, 0.6666, 0.4923], ["N", "4e", 0.1065, 0.6729, 0.9715], ["N", "4e", 0.1605, 0.7335, 0.4432], ["N", "4e", 0.2158, 0.0712, 0.8798], ["H", "4e", 0.117, 0.058, 0.343], ["H", "4e", 0.142, 0.54, 0.836], ["H", "4e", 0.336, 0.5503, 0.3069], ["H", "4e", 0.3506, 0.1971, 0.3327], ["H", "4e", 0.4293, 0.7144, 0.7755], ["H", "4e", 0.4406, 0.5349, 0.7942]]}}, "values": {"formation_energy_eV_per_atom": -0.128, "energy_above_hull_meV_per_atom": 231, "cohesive_energy_eV_per_atom": 4.93, "band_gap_eV": 1.52, "gap_is_direct": true, "least_direct_gap_eV": 1.52, "density_g_per_cm3": 1.74, "volume_Å3_per_atom": 9.9, "magnetic_order": "antiferromagnetic", "kind_of_order_is_decided_in_this_method": false, "net_moment_μB_per_formula_unit": 0.0, "covalent_groups_of_non_metals_per_formula_unit": {"C6H4N5": 2, "H2O": 2}, "dimensions_of_bonding": 0, "is_polar": false, "nearest_neighbours_Å": {"O–H": 0.99, "C–H": 1.08, "N–N": 1.31, "C–N": 1.33, "Mn–O": 2.2}, "neighbours": {"Mn": "2 O at 2.20 Å and 4 N (2 at 2.21 and 2 at 2.23 Å) [MnO₂N₄ octahedron, angles 76 to 104°]", "C1": "2 N at 1.33 and 1.34 Å and 1 C at 1.46 Å", "C2": "1 N at 1.35 Å and 2 C at 1.39 and 1.46 Å", "C3": "1 H at 1.09 Å, 1 N at 1.33 Å and 1 C at 1.39 Å (N–C–C 123°)", "C4, C5 and C6": "1 H at 1.08 Å and 2 C at 1.39 Å (C–C–C 119°)", "O": "2 H at 0.99 Å (106° apart) and 1 Mn at 2.20 Å", "N1": "1 C at 1.33 Å and 1 N at 1.34 Å (C–N–N 105°)", "N2": "1 N at 1.33 Å, 1 C at 1.34 Å (N–N–C 106°) and 1 Mn at 2.21 Å", "N3 and N4": "2 N at 1.31 to 1.34 Å (108 to 110° apart)", "N5": "2 C at 1.33 and 1.35 Å (119° apart) and 1 Mn at 2.23 Å", "H1": "1 O at 0.99 Å, facing 1 N at 1.73 Å (O–H···N 173°)", "H2": "1 O at 0.99 Å, facing 1 N at 1.79 Å (O–H···N 172°)", "H3, H4, H5 and H6": "1 C at 1.08 to 1.09 Å"}, "lowest_mixture_of_other_formulas": [{"formula": "C3H6N6", "space_group": "P2_1/c", "share_of_atoms": 0.608, "formation_energy_eV_per_atom": -0.23}, {"formula": "C", "share_of_atoms": 0.194}, {"formula": "NH4CH2O2N", "space_group": "Ibam", "share_of_atoms": 0.099, "formation_energy_eV_per_atom": -0.731, "structure_is_from": "the Materials Project"}, {"formula": "Mn3O4", "space_group": "I4_1/amd", "share_of_atoms": 0.063, "formation_energy_eV_per_atom": -2.125}, {"formula": "NH3", "space_group": "P2_13", "share_of_atoms": 0.036, "formation_energy_eV_per_atom": -0.365, "structure_is_from": "the Materials Project"}], "energy_above_that_mixture_meV_per_atom": 231}, "measured": ["Measured at 150 K: a = 8.064 Å, b = 13.069 Å, c = 7.377 Å and β = 97.56° (Lin et al., Dalton transactions, 2005; COD 7008607). The relaxed volume is 4.9% smaller. In the measured cell, the relaxed fractional coordinates put every atom but H within 0.08 Å of its measured place, and every H within 0.24 Å. A measured place of H is often rough, above all where it was found with X-rays, which hardly see H and put it too near the atom that it is bonded to."], "notes_on_the_results": {"notes": ["DFT reaches this structure both by itself and after a learned potential has taken the relaxation's first steps. No distortion of lower symmetry was looked for, except any that an order of spins or orbitals brings, so the crystal may be unstable against one.", "The strongest bonds, judged by their lengths, form separate MnC₁₂O₂N₁₀H₁₂ groups, and the shortest contact between those is N–H at 1.73 Å. Between atoms other than H it is O–N at 2.72 Å.", "The magnetic order is undecided, since the lowest states are too close to rank with confidence. The spins lie 7.3 Å or more apart and hardly couple, so they would be paramagnetic at all but the lowest temperatures.", "The band gap is direct, at a point near k = (0.01, 0.06, 0.39). The valence bands are as high at the zone-boundary point k = (0, 0.5, 0.5), to within 0.01 eV. Here k is in the reciprocal axes of the conventional cell."]}, "run_times": {"relaxation_and_ground_state": ["The learned potential PET-OMat, first guess at the structure, which DFT may not use (74 atoms): 19 s on 4 vCPUs (Intel Xeon).", "r²SCAN+rVV10 single point, 12 runs (spin-polarised): from 7 s (74 atoms, 20 k-points, light settings) to 42 s (148 atoms, 8 k-points, light settings) on 16 vCPUs, summing to 4.3 min.", "r²SCAN+rVV10 relaxation, 5 runs (74 atoms, spin-polarised): from 27 s (20 k-points, 2 steps) to 91 s (60 k-points, 2 steps) on 16 vCPUs, summing to 4.2 min.", "r²SCAN+rVV10 single point with band energies, 3 runs (74 atoms, 60 k-points, spin-polarised): from 61 s (bands at 102 k-points) to 89 s (bands at 53 k-points) on 16 vCPUs, summing to 3.9 min.", "Together these used 3.3 vCPU-hours."]}}